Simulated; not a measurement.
{"formula": "NaErSe2", "space_group": "R-3m", "property": "surface energy and band edges", "of": {"face": "(1 0 -1 1)", "termination": "half a plane of Na, with Se at 0.85 Å beneath it as cut"}, "method": {"name": "r²SCAN on a slab, with HSE06 for the band edges that are marked so", "program": "our DFT code", "known_error": "In our tests on ten faces, ionisation energies were on average 0.4 eV off in HSE06 and 0.8 in r²SCAN, and up to 1.1 and 1.7 too low (MgO), and seven faces' affinities 0.3 and 0.4 eV off on average, and up to 0.9 and 1.2; the surface energy is untested."}, "notes": ["The cut leaves half of one plane on each side, and a face that ends in a whole plane can have very different values.", "The cut breaks 10.5 Na–Se (3.01 Å) and 7.0 Er–Se (2.84 Å) bonds per nm², for the two new faces together.", "The band edges leave out the 4f levels of Er, which may really lie in the gap and set the ionisation energy or the affinity.", "The slab is bare and stoichiometric. A learned potential (PET-OMat) chose its cut and starting positions, from which r²SCAN relaxed it, with its middle held. A reconstruction may have been missed.", "The remaining notes are on the crystal's structure and ground state.", "Er is calculated as trivalent, with its 4f electrons held in the core, so their moment and levels are left out. Its PAW file is pslibrary's, regenerated with an added f projector that was set by agreement with VASP.", "The gap in r²SCAN is usually too narrow, but the 4f levels that are left out, above all Pr's and Tb's, can really lie inside a wide gap, and make the real one narrower still."], "structure": {"cell": {"a": 4.087, "c": 20.746}, "sites": [["Na", "3a", 0, 0, 0], ["Er", "3b", 0, 0, 0.5], ["Se", "6c", 0, 0, 0.2429]], "relaxed_in": "r²SCAN", "starting_structure": "a calculated one from the Materials Project", "slab": {"atoms": 48, "thickness_A": 20.9, "surface_cell": {"a": 7.31, "b": 8.17, "gamma": 73.8}}}, "values": {"surface_energy_J_per_m2": 0.67, "ionisation_energy_eV": 5.21, "electron_affinity_eV": 2.91, "ionisation_energy_hse06_eV": 5.47, "electron_affinity_hse06_eV": 2.76, "gap_at_face_eV": 2.3, "tensile_surface_stress_averaged_over_directions_N_per_m": 0.2, "outer_atoms_move_out_from_slab_middle_A": {"Na": -0.25}}, "ground_state": {"method": "r²SCAN", "program": "our DFT code", "energy_above_hull_meV_per_atom": 0, "magnetic_order_without_4f_moments": "none"}, "run_times": {"this_property": ["The learned potential PET-OMat, first guess at the structure, which DFT may not use (4 atoms): 10 s on 4 vCPUs (AMD EPYC).", "The learned potential PET-OMat, screening and relaxations of candidate slabs, 3 runs (at most 128 atoms): from 18 s (1 face) to 2.2 min (13 faces) on 16 vCPUs (AMD EPYC), summing to 3.1 min.", "Our DFT code, r²SCAN relaxation in a fixed cell, 6 runs (cell with vacuum): from 12 s (16 atoms, 12 k-points, 5 steps) to 42 s (48 atoms, 6 k-points, 6 steps) on 16 vCPUs (AMD EPYC), summing to 2.0 min.", "Our DFT code, r²SCAN single point, 10 runs: from 8 s (4 atoms, 135 k-points) to 39 s (20 atoms, 15 k-points, cell with vacuum) on 4 vCPUs (AMD EPYC), summing to 3.7 min.", "Our DFT code, r²SCAN single point, 2 runs (9 k-points, cell with vacuum): 17 s (32 atoms) and 30 s (48 atoms) on 16 vCPUs (AMD EPYC).", "Our DFT code, r²SCAN single point with band energies, 3 runs (cell with vacuum): from 24 s (24 atoms, 15 k-points, bands at 26 k-points) to 53 s (48 atoms, 9 k-points, bands at 20 k-points) on 16 vCPUs (AMD EPYC), summing to 1.8 min.", "Our DFT code, r²SCAN single point with band energies, 2 runs (4 atoms, bands at 1 k-point): 5 s (108 k-points) and 5 s (64 k-points) on 4 vCPUs (AMD EPYC).", "Our DFT code, HSE06 single point, 4 runs: from 13 s (4 atoms, 108 k-points) to 21 min (32 atoms, 4 k-points, cell with vacuum) on 16 vCPUs (AMD EPYC), summing to 27 min.", "Together these used 9.6 vCPU-hours.", "These runs were for 3 cuts of its faces together."]}}